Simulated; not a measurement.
{"formula": "PbTiO3", "space_group": "P4mm", "property": "Bader charges", "method": {"name": "r²SCAN, with Bader's analysis of the density", "program": "our DFT code", "known_error": "In our tests on over 100 crystals, our DFT code's and VASP's mean charges of an element differed by 0.01 e in the median, and by about 0.3 e at most, in perchlorates, where our DFT code's match a calculation with all the electrons."}, "notes": ["Sites are numbered by element in the order of the structure's list, and are given only where an element's atoms differ by 0.05 e or more.", "A Bader charge is not an oxidation state: in a salt it's usually smaller, and in an alloy it also counts how the atoms share the space.", "Our own script averages the atoms' charges, and gives any maximum of the density on a bond between two like atoms of a non-metal or metalloid to those atoms.", "The values leave out spin–orbit coupling.", "The remaining notes are on the crystal's structure and ground state.", "The gap in r²SCAN is typically 20 to 30% too narrow, by our tests."], "caution": "The crystal's structure or ground state is in some doubt; see the notes after the results.", "values": {"mean_charges_e": {"Pb": 1.43, "Ti": 2.28, "O": -1.24}, "charges_of_unlike_sites_e": {"O1": -1.17, "O2": -1.27}, "mean_basin_volumes_Å3": {"Pb": 19.9, "Ti": 7.4, "O": 13.0}}, "structure": {"cell": {"a": 3.842, "c": 4.486}, "sites": [["Pb", "1a", 0, 0, 0], ["Ti", "1b", 0.5, 0.5, 0.4515], ["O", "1b", 0.5, 0.5, 0.8396], ["O", "2c", 0.5, 0, 0.3486]], "relaxed_in": "r²SCAN", "starting_structure": "a measured one from the Crystallography Open Database"}, "ground_state": {"method": "r²SCAN", "program": "our DFT code", "energy_above_hull_meV_per_atom": 0, "magnetic_order": "none"}, "notes_on_the_results": {"notes": ["The remaining notes are on the crystal's structure and ground state.", "Its cell's c ends 8% longer than in the measured structure from which it began, which is beyond the usual error."]}, "run_times": {"this_property": ["Our DFT code, r²SCAN single point with Bader charges (5 atoms, 588 k-points): 4 s on 4 vCPUs (AMD EPYC)."]}}